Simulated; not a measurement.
{"formula": "Y6CN2", "space_group": "C2/m", "property": "magnetic moments under pressure", "method": {"name": "r²SCAN+rVV10, from cells of slightly less and more volume with the shape and atoms relaxed, at 0 K", "program": "dft", "known_error": "In our tests of r²SCAN on three strongly magnetic metals, the net moment's fall with pressure was within 12% of the measured one in two of them, but three times too small in YFe₂, and in 29 crystals whose d ln m/d ln V was 1 or more, another meta-GGA found no magnetic order in half, and typically differed by a factor of two in the rest."}, "notes": ["Its molecules, chains or layers are only weakly bound to one another, so the modulus, and any slope per GPa, is rough."], "caution": "The crystal's structure or ground state is in some doubt; see the notes after the results.", "structure": {"cell": {"a": 13.415, "b": 3.548, "c": 8.554, "beta": 106.98}, "sites": [["Y", "4i", 0.0372, 0, 0.2995], ["Y", "4i", 0.2966, 0, 0.3711], ["Y", "4i", 0.368, 0, 0.9626], ["C", "2a", 0, 0, 0], ["N", "4i", 0.3315, 0, 0.6621]], "relaxed_in": "r²SCAN+rVV10", "starting_structure": "a calculated one from the Alexandria database"}, "values": {"log_moment_slope_with_log_volume": 0.6, "hydrostatic_bulk_modulus_GPa": 76.6}, "ground_state": {"method": "r²SCAN+rVV10", "program": "dft", "energy_above_hull_meV_per_atom": 40, "magnetic_order": "antiferromagnetic"}, "notes_on_the_results": {"notes": ["With 2% less and more volume (steps of 0.02 in ln V), and the shape and atoms relaxed, in the same magnetic order, the pressure changes by +1.60 and −1.47 GPa, which is a bulk modulus of 76.6 GPa. Each 1% of volume changes a by 0.40%, b by 0.29% and c by 0.35%, and the angles too.", "The integral of the spin density's size, which is 0.46 μB per atom, changes by −1.15% when squeezed and by +1.23% when stretched, so d ln m/d ln V is 0.60.", "The remaining notes are on the crystal's structure and ground state.", "Only some starts reach its moments, and DFT often gives such a metal moments that the real one lacks, so this one's may not be real."]}, "run_times": {"this_property": ["r²SCAN+rVV10 relaxation in a fixed cell, 7 runs (18 atoms, 240 k-points, spin-polarised): from 41 s to 81 s (both of those: 3 steps) on 16 vCPUs (AMD EPYC), summing to 6.6 min."]}}